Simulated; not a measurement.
{"formula": "PtAuBi4", "space_group": "P2_1/c", "property": "plasma frequency and Fermi velocity", "method": {"name": "r²SCAN+rVV10", "program": "The DFT code and BoltzTraP2 26.3.1", "known_error": "In our tests on 28 metals, its plasma frequencies missed the measured ones by 13% in the median and were mostly too high, most of all in the magnets Fe and FeSn, at 1.7 and 2.6 times the measured."}, "notes": ["BoltzTraP2 interpolated the bands from 1337 irreducible k-points. The sums over the Fermi surface are at 300 K, without spin–orbit coupling. The plasma frequency is Drude's, unscreened. All electrons are taken to have one mean free path λ, which isn't calculated. Correlations that make electrons heavier are left out."], "structure": {"cell": {"a": 6.836, "b": 6.841, "c": 6.84, "beta": 90.16}, "sites": [["Pt", "2a", 0, 0, 0], ["Au", "2d", 0.5, 0, 0.5], ["Bi", "4e", 0.1206, 0.1322, 0.6334], ["Bi", "4e", 0.3649, 0.6257, 0.6233]], "relaxed_in": "r²SCAN+rVV10", "starting_structure": "a calculated one from the Alexandria database"}, "values": {"plasma_frequency_eV": 4.41, "rms_fermi_velocity_1e5_m_per_s": 6.45, "resistivity_times_mean_free_path_1e-16_ohm_m2": 17.5, "lowest_plasma_frequency_eV": 4.26, "highest_plasma_frequency_eV": 4.51, "resistivity_times_mean_free_path_along_best_axis_1e-16_ohm_m2": 16.9, "resistivity_times_mean_free_path_along_worst_axis_1e-16_ohm_m2": 18.4}, "ground_state": {"method": "r²SCAN+rVV10", "program": "dft", "energy_above_hull_meV_per_atom": 8, "magnetic_order": "none"}, "notes_on_the_results": {"notes": ["The plasma frequency is 4.51 eV along b, 4.47 at 13° from the normal to the ab plane and 4.26 at 13° from a, with a root mean square of 4.41. On their own k-mesh, these sums have 0.48 states per eV and atom at the Fermi level.", "The resistivity times λ is 16.9 × 10⁻¹⁶ Ω m² along b, 17.2 at 11° from the normal to the ab plane and 18.4 at 11° from a, with a harmonic mean of 17.5."]}, "run_times": {"this_property": ["r²SCAN+rVV10 single point with band energies, 7 runs (12 atoms, 128 k-points): from 19 s (bands at 78 k-points) to 78 s (bands at 1,337 k-points) on 16 vCPUs (AMD EPYC), summing to 4.0 min.", "BoltzTraP2, band interpolation and Boltzmann transport, 4 runs (12 atoms, 5 bands): from 3 s (78 irreducible k-points) to 8 s (1,337 irreducible k-points) on 4 vCPUs (AMD EPYC), summing to 20 s.", "Together these used 66 vCPU-minutes."]}}